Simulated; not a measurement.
{"formula": "NaLi3SiO4", "space_group": "I4_1/a", "property": "point defect", "of": {"defect": "O vacancy", "site": ["O", "16f", 0.0951, 0.4138, 0.453]}, "method": {"name": "HSE06 supercell at one k-point, with the atoms held where r²SCAN left them after a search in PBEsol, and corrected for its size", "program": "VASP 6.6.1, with our DFT code for the band gap and the permittivities, and pydefect 0.10.1 for the correction", "known_error": "Seven anion vacancies' levels were 0.5 eV from measured ones on average."}, "notes": ["Only the nearest neighbours are listed, so longer bonds may be left out.", "The remaining notes are on the crystal's structure and ground state.", "The gap in r²SCAN is typically 20 to 30% too narrow, by our tests."], "caution": "Some of these results are doubtful; see the notes after them.", "values": {"host_band_gap_eV": 6.47, "stable_charges": [2, 0], "further_charges_may_be_stable": true, "transition_levels": [{"charges": "+2/0", "above_valence_band_eV": 3.65, "below_conduction_band_eV": 2.82}]}, "structure": {"origin_choice": 2, "cell": {"a": 10.731, "c": 12.571}, "sites": [["Na", "16f", 0.2214, 0.0136, 0.4046], ["Li", "16f", 0.0003, 0.385, 0.3212], ["Li", "16f", 0.0201, 0.092, 0.056], ["Li", "16f", 0.03, 0.0895, 0.5632], ["Si", "16f", 0.0383, 0.0691, 0.8054], ["O", "16f", 0.0397, 0.3982, 0.9138], ["O", "16f", 0.0519, 0.4234, 0.7009], ["O", "16f", 0.0829, 0.4235, 0.1834], ["O", "16f", 0.0951, 0.4138, 0.453]], "relaxed_in": "r²SCAN", "starting_structure": "a measured one from the Crystallography Open Database"}, "ground_state": {"method": "r²SCAN", "program": "our DFT code", "energy_above_hull_meV_per_atom": 0, "magnetic_order": "none"}, "notes_on_the_results": {"notes": ["Charges from +2 to 0 were calculated, in a supercell of 72 atoms whose images lie 9.9 Å apart. There, at one mean-value k-point, away from Γ, VASP relaxed about 15 defect structures with PBEsol, and then, with r²SCAN, the best at each charge that the defect held. A relaxation stops, often at its first step in the second functional, once it is predicted to gain under 4 meV more in the first or 8 meV in the second, and that gain is counted. One that runs out of steps may have up to 50 meV left. The size correction (after Kumagai and Oba) uses a static permittivity of 7.4 to 8.1 by axis. Of three sites it is on the one that is lowest at a charge of +2, by 0.03 and 0.19 eV in PBEsol. Its other charges were started only there, and on another site its levels may differ. Of the four sites that O has, only three were calculated.", "VASP then ran HSE06 on three of the defect's structures and on the perfect cell, with the atoms held. Those are the states that were stable in r²SCAN or might become so, and the hybrid hasn't tested any other charge. The valence-band top is the perfect cell's highest level, moved by r²SCAN's step from its k-point to the true top, and the gap of 6.5 eV is HSE06's by our DFT code.", "As the Fermi level rises through the gap, the defect's charge goes from +2 to 0. (+2/0) lies 3.65 eV above the valence-band top and 2.82 eV below the conduction-band bottom. It takes more than one electron at once (negative U), and there the charge +1 lies 0.50 eV higher. No negative state was found to be stable in the gap.", "Counting from the valence-band top, the study from r²SCAN's energies, in the same gap, has (+2/0) at 3.56 eV.", "At a charge of +2, one O atom nearby moves 2.5 Å, to lie between two empty sites, and then has 1 Si at 1.62 Å and 3 Li at 1.87 to 1.94 Å, while one other O atom moves 2.4 Å towards the site. At a charge of 0, its nearest Si (at first 1.63 Å away) moves about 0.15 Å inwards, and its 2 nearest Li (at first 1.93 to 1.97 Å away) move about 0.05 Å outwards.", "Where this defect's charge is +2, an atom has left its site, or a carrier lies some way off, so the defect has no clear centre. The size correction's point charge is then put at whichever of several places, among the defect's parts, makes the correction largest. One point charge describes so extended a defect only roughly, so that energy and its levels are less sure.", "No run was made at a negative charge, since the search stops where PBEsol shows no level of the defect's own for more electrons, so such a state isn't ruled out.", "HSE06 often makes so wide a gap too narrow, by a few tenths of an eV or, in the widest, by over 2 eV, so levels may lie further from one edge or both than is given, and one just inside the true gap may be missed.", "At +2 the search also started with the cation that has lost its O bonded to another anion nearby. The sites were compared without such starts, which only the reported one had. Where that left a charge with several likely forms, r²SCAN relaxed each, and chose among them. A lower form that none of the starts leads to isn't ruled out."]}, "run_times": {"this_property": ["Our DFT code, r²SCAN single point (72 atoms, 16 k-points): 7 s on 16 vCPUs (AMD EPYC).", "Our DFT code, HSE06 single point with band energies (72 atoms, 2×2×2 k-mesh, bands at 2 k-points): 4.9 min on 16 vCPUs (AMD EPYC).", "Our DFT code, r²SCAN single point with band energies (72 atoms, 3×3×3 k-mesh, bands at 4 k-points): 11 s on 16 vCPUs (AMD EPYC).", "Our DFT code, r²SCAN DFPT Γ-point phonons, permittivity and Born charges with their ground state (72 atoms, 16 k-points, further k-points of its own for the field's response): 4.5 min on 16 vCPUs (AMD EPYC).", "pydefect, finite-size charge corrections, 17 runs: 2 to 4 s each on 4 vCPUs, summing to 50 s.", "Its runs, timed or not, include those on the perfect crystal, and the semilocal search for the defect's structures."]}}